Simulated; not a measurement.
{"formula": "C14H14BrNO5", "space_group": "P2_1", "property": "refractive index and optical absorption", "method": {"name": "r²SCAN+rVV10 by independent particles, moved to HSE06's gap, without excitons, local fields, phonons or spin–orbit coupling", "program": "dft", "known_error": "In our tests on three crystals of molecules or rare-gas atoms the refractive index was 6 to 9% too high, partly because their relaxed cells are denser than the measured ones."}, "notes": ["Local fields, which are strong in a molecule or a molecular ion, would lower the index most along its bonds, and can halve the birefringence, though they hardly changed a carbonate's.", "The onsets rest on HSE06's gap, which is too narrow in such crystals, and leave out excitons, which lower a real edge and so take back much of that error, or reverse it. In our two tests, that gap lay 0.3 and 0.4 eV above the measured edge of absorption.", "Coordinates of k are in the reciprocal axes of the conventional cell."], "caution": "The crystal's structure or ground state is in some doubt; see the notes after the results.", "structure": {"cell": {"a": 9.898, "b": 6.979, "c": 11.004, "beta": 116.38}, "sites": [["C", "2a", 0.0278, 0.0076, 0.2161], ["C", "2a", 0.0193, 0.5814, 0.5938], ["C", "2a", 0.0477, 0.5, 0.0549], ["C", "2a", 0.1031, 0.9866, 0.0381], ["C", "2a", 0.1238, 0.5135, 0.8762], ["C", "2a", 0.1411, 0.9925, 0.1754], ["C", "2a", 0.1611, 0.513, 0.0141], ["C", "2a", 0.1722, 0.6537, 0.6938], ["C", "2a", 0.2383, 0.5276, 0.8217], ["C", "2a", 0.2776, 0.3315, 0.7823], ["C", "2a", 0.2804, 0.6722, 0.6302], ["C", "2a", 0.326, 0.4769, 0.5997], ["C", "2a", 0.3957, 0.3448, 0.7239], ["C", "2a", 0.4278, 0.1506, 0.6805], ["H", "2a", 0.1506, 0.7959, 0.7241], ["H", "2a", 0.1904, 0.9706, 0.0053], ["H", "2a", 0.1776, 0.2586, 0.7071], ["H", "2a", 0.2286, 0.7579, 0.5379], ["H", "2a", 0.2581, 0.9839, 0.2498], ["H", "2a", 0.2276, 0.4038, 0.5221], ["H", "2a", 0.278, 0.5251, 0.0879], ["H", "2a", 0.3403, 0.596, 0.8974], ["H", "2a", 0.3243, 0.0851, 0.6056], ["H", "2a", 0.3797, 0.7506, 0.7015], ["H", "2a", 0.4086, 0.4915, 0.5594], ["H", "2a", 0.4733, 0.0349, 0.1388], ["H", "2a", 0.48, 0.054, 0.7668], ["H", "2a", 0.5063, 0.1707, 0.6364], ["O", "2a", 0.0289, 0.0838, 0.5281], ["O", "2a", 0.0733, 0.0118, 0.3549], ["O", "2a", 0.3116, 0.0267, 0.8759], ["O", "2a", 0.4143, 0.2624, 0.0141], ["O", "2a", 0.4641, 0.913, 0.177], ["N", "2a", 0.3374, 0.1973, 0.8999], ["Br", "2a", 0.0993, 0.5059, 0.2432]], "relaxed_in": "r²SCAN+rVV10", "starting_structure": "a measured one from the Crystallography Open Database"}, "values": {"refractive_index_at_long_wavelengths": 1.72, "electronic_permittivity": 2.94, "refractive_index_at_589_nm": 1.75, "refractive_index_at_589_nm_by_polarisation": {"along b": 1.63, "at 15° from a": 1.72, "at 11° from c": 1.89}, "birefringence_at_long_wavelengths": 0.237, "birefringence_at_589_nm": 0.265, "abbe_number": 28, "onset_of_direct_absorption_at_1_per_μm_eV": 4.24, "onset_above_band_gap_eV": 1.32, "onset_of_direct_absorption_at_10_per_μm_eV": 4.44, "direct_absorption_at_589_nm_per_μm": 0, "efficiency_of_an_ideal_solar_cell_0.5_μm_thick_by_direct_absorption_percent": 0.5}, "ground_state": {"method": "r²SCAN+rVV10", "program": "dft", "energy_above_hull_meV_per_atom": 320, "magnetic_order": "none"}, "notes_on_the_results": {"notes": ["Every transition is moved up by 0.93 eV, which makes the least direct gap 2.92 eV, as in HSE06. That is also its band gap.", "The transition across r²SCAN+rVV10's least direct gap, at the zone-boundary point k = (0.5, 0, 0), is forbidden or nearly so: its Kane energy 2|p|²/m is under 0.01 eV. The first transition at that point whose mean Kane energy is 1 eV or more lies 2.45 eV higher.", "Direct absorption that is under 1 per μm, but can still matter in a thick piece, begins at the least direct gap of 2.92 eV.", "Some polarisation reaches 1 per μm at 4.23 eV, and at 4.53 eV all of them do, a spread of 0.30 eV. The first polarisation lies at 9° from c and the last at 43° from a, 82° apart.", "Up to 10 eV, the mean ε₂, smoothed by 0.1 eV, has peaks of 3.3 at 5.9 eV, 1.2 at 7.1 eV and 1.6 at 8.9 eV.", "Sunlight (AM1.5G) offers 2.3 mA/cm² above the band gap of 2.92 eV, of which a film 500 nm thick on a mirror, with no reflection at its front, absorbs 0.2. With only the radiative loss of a perfect absorber with that gap, a film's efficiency would be 0.5%.", "The remaining notes are on the crystal's structure and ground state.", "In our tests on crystals of molecules, so narrow a gap in r²SCAN+rVV10 was typically 25 to 40% narrower than HSE06's, which may itself be too narrow."]}, "run_times": {"this_property": ["HSE06 single point with band energies (70 atoms, 18 k-points, bands at 7 k-points): 81 s on 32 vCPUs (Intel Xeon).", "r²SCAN+rVV10 single point with independent-particle optics (70 atoms, 30 k-points, 279 bands, k·p interpolation between the k-points): 49 s on 16 vCPUs (AMD EPYC).", "r²SCAN+rVV10 single point with independent-particle optics (70 atoms, 30 k-points, 1 k-point for the optics, 90 empty bands): 1.8 min on 16 vCPUs (Intel Xeon).", "Together these used 85 vCPU-minutes."]}}